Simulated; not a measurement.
{"formula": "SiC", "space_group": "R3m", "property": "surface energy and band edges", "of": {"face": "(0 1 -1 2)", "terminations": ["Si, with Si at 0.18 Å, C at 0.26 Å, C at 0.44 Å and Si at 0.70 Å beneath it as cut", "C, with C at 0.18 Å, Si at 0.26 Å, Si at 0.44 Å and C at 0.70 Å beneath it as cut"]}, "method": {"name": "r²SCAN on a slab", "program": "our DFT code"}, "notes": ["The cut breaks 15.3 Si–C (1.88 to 1.89 Å) bonds per nm², for the two new faces together.", "The slab's two sides differ, so its energy and stress are their means, and any pair of numbers is in the order of the terminations.", "The slab is bare and stoichiometric. A learned potential (PET-OMat) chose its cut.", "The remaining notes are on the crystal's structure and ground state.", "The gap in r²SCAN is typically 20 to 30% too narrow, by our tests."], "caution": "Some of these results are doubtful; see the notes after them.", "values": {"mean_surface_energy_J_per_m2": null, "ionisation_energy_eV": null, "electron_affinity_eV": null}, "structure": {"cell": {"a": 3.078, "c": 37.775}, "sites": [["Si", "3a", 0, 0, 0], ["Si", "3a", 0, 0, 0.1334], ["Si", "3a", 0, 0, 0.2668], ["Si", "3a", 0, 0, 0.5334], ["Si", "3a", 0, 0, 0.7334], ["C", "3a", 0, 0, 0.05], ["C", "3a", 0, 0, 0.1833], ["C", "3a", 0, 0, 0.3167], ["C", "3a", 0, 0, 0.5835], ["C", "3a", 0, 0, 0.7835]], "relaxed_in": "r²SCAN", "starting_structure": "a calculated one from the Materials Project", "slab": {"atoms": 120, "thickness_A": 15.8, "surface_cell": {"a": 6.16, "b": 12.72, "gamma": 90.0}}}, "ground_state": {"method": "r²SCAN", "program": "our DFT code", "energy_above_hull_meV_per_atom": 0, "magnetic_order": "none"}, "notes_on_the_results": {"notes": ["As cut, the slab has an electric field inside, from a polar cut or from charge that passes between its sides, and it wasn't relaxed. Another termination of this face needn't have one. Such a field tilts a slab's levels, and makes its energy depend on its thickness. So its figures are unreliable, and none is given as a value.", "The remaining notes are on the crystal's structure and ground state.", "Another structure of this formula is level with the crystal within the error of its estimate. The estimate rests on a stored DFT result in VASP's r²SCAN, shifted by a fit to the scale of our DFT code's r²SCAN. Only the shift depends on a structure that a learned potential relaxed."], "on_the_method": {"known_error": "None applies, since it gives no value."}}, "run_times": {"this_property": ["The learned potential PET-OMat, first guess at the structure, which DFT may not use (10 atoms): 11 s on 4 vCPUs (AMD EPYC).", "The learned potential PET-OMat, screening and relaxations of candidate slabs, 5 runs (at most 128 atoms): from 22 s (1 face) to 9.7 min (14 faces) on 16 vCPUs (AMD EPYC), summing to 18 min.", "Our DFT code, r²SCAN relaxation in a fixed cell, 2 runs (cell with vacuum): 28 s (70 atoms, 8 k-points, 5 steps) and 43 s (110 atoms, 10 k-points, 4 steps) on 16 vCPUs (AMD EPYC).", "Our DFT code, r²SCAN single point, 18 runs: from 13 s (20 atoms, 324 k-points, cell with vacuum) to 2.9 min (120 atoms, 45 k-points, cell with vacuum) on 16 vCPUs (AMD EPYC), summing to 15 min.", "Our DFT code, r²SCAN single point, 8 runs: from 7 s (10 atoms, 98 k-points) to 22 s (10 atoms, 396 k-points) on 4 vCPUs (AMD EPYC), summing to 1.9 min.", "Our DFT code, r²SCAN single point with band energies (110 atoms, 18 k-points, bands at 22 k-points, cell with vacuum): 1.7 min on 16 vCPUs (AMD EPYC).", "Our DFT code, r²SCAN single point with band energies, 2 runs (10 atoms, bands at 1 k-point): 6 s (121 k-points) and 6 s (100 k-points) on 4 vCPUs (AMD EPYC).", "Our DFT code, HSE06 single point with band energies (10 atoms, 121 k-points, bands at 2 k-points): 12 s on 16 vCPUs (AMD EPYC).", "Our DFT code, HSE06 single point (70 atoms, 8 k-points, cell with vacuum): 14 min on 16 vCPUs (AMD EPYC).", "Together these used 13 vCPU-hours.", "These runs were for 7 cuts of its faces together."]}}